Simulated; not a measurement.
{"formula": "EuAl2S4", "space_group": "Cccm", "property": "orbital make-up of the electronic states", "method": {"name": "r²SCAN, with Löwdin's projections of the states", "program": "our DFT code", "known_error": "In our tests on 61 crystals, our DFT code and VASP agreed within 0.05 eV on a centre and 1 point on a share nine times in ten, but another choice of orbitals often changes a share by 10 to 60% of itself, and typically moves a centre by 0.1 eV, or by 0.3 for an early metal's d and 0.7 for a metal's p."}, "notes": ["Our DFT code projects the states on free atoms' orbitals, made orthogonal by Löwdin's method, and our own script averages over energy, so counts and shares are approximate.", "A shell's centre is the mean energy of the middle 80% of its filled states, over all its element's atoms, and its marks are the means around their 10% and 90% points. Its count includes its share of the bonds, so a formally empty shell has one too.", "Energies are from the valence-band top, and states are counted down to −12 eV, or −17 for Eu 5d, Al 3p and S 3p. A shell may have gaps between its marks, so its centre is a mean and needn't be a level. Weight in a distant band can pull a mark far out, and the centre too.", "The shares of the highest filled and the lowest empty state are means over any states that are degenerate with them. Those within 0.3 eV can differ, since a flatter band nearby can outweigh that state.", "The rest of the states lies in shells that aren't named, such as most elements' outer s, or in no orbital, as between the atoms. Most metals' empty p shells aren't projected on, so their neighbours' counts and shares take in part of that weight.", "The d shell of Eu is wide enough to take in part of the neighbours' states, so its weight in the filled states can be too high.", "These states are calculated without spin–orbit coupling, which would split Eu 4f.", "The remaining notes are on the crystal's structure and ground state.", "r²SCAN can make the volume of a compound of divalent Eu 5% too small.", "r²SCAN puts europium's filled 4f states too high, so the real gap may be much wider than r²SCAN's.", "r²SCAN can choose the wrong magnetic order, or give one to a crystal that really has none."], "caution": "The crystal's structure or ground state is in some doubt; see the notes after the results.", "structure": {"cell": {"a": 5.941, "b": 10.419, "c": 10.451}, "sites": [["Eu", "4a", 0, 0, 0.25], ["Al", "8l", 0.0011, 0.2611, 0], ["S", "8k", 0.25, 0.25, 0.1635], ["S", "8l", 0.2332, 0.9129, 0]], "relaxed_in": "r²SCAN", "starting_structure": "a calculated one from the Materials Project"}, "values": {"filled_shells": {"Eu 5d": {"electrons_per_atom": 1.2, "centre_eV": null, "lower_mark_eV": null, "upper_mark_eV": -3.4}, "Eu 4f": {"electrons_per_atom": 7.0, "centre_eV": -0.06, "lower_mark_eV": -0.1, "upper_mark_eV": 0.0}, "Al 3p": {"electrons_per_atom": 1.6, "centre_eV": null, "lower_mark_eV": null, "upper_mark_eV": -4.1}, "S 3p": {"electrons_per_atom": 4.7, "centre_eV": -4.5, "lower_mark_eV": -6.9, "upper_mark_eV": -3.3}}, "shares_within_0.3_eV_of_the_valence_band_top_percent": {"Eu 4f": 99, "S 3p": 1}, "shares_within_0.3_eV_of_the_conduction_band_bottom_percent": {"Eu 5d": 77, "Al 3p": 2, "S 3p": 1, "Eu 4f": 1, "the rest": 18}, "shares_of_the_highest_filled_state_percent": {"Eu 4f": 97, "S 3p": 2, "Eu 5d": 1}, "shares_of_the_lowest_empty_state_percent": {"Eu 5d": 83, "Al 3p": 1, "Eu 4f": 1, "the rest": 15}, "other_spins_edge_below_the_valence_band_top_eV": 2.77, "other_spins_edge_above_the_conduction_band_bottom_eV": 0.4, "top_and_bottom_have_opposite_spins": false}, "ground_state": {"method": "r²SCAN", "program": "our DFT code", "energy_above_hull_meV_per_atom": 0, "magnetic_order": "ferromagnetic", "kind_of_order_is_decided_in_this_method": false}, "notes_on_the_results": {"notes": ["Part of Eu 5d lies far down, among the s bands, which pull its lower mark down to −14.7 eV, and can pull its centre too, which comes out at −6.30 eV, so neither is given as a value.", "Part of Al 3p lies far down, among the s bands, which pull its lower mark down to −14.8 eV, and can pull its centre too, which comes out at −8.57 eV, so neither is given as a value.", "The remaining notes are on the crystal's structure and ground state.", "The magnetic order is undecided, since the lowest states are too close to rank with confidence.", "The gap depends on the order: in r²SCAN and on the same k-points, another state, with opposed spins and no net moment, has a gap that is 0.10 eV wider."]}, "run_times": {"this_property": ["Our DFT code, r²SCAN single point with density of states (14 atoms, 75 k-points, 726-point k-mesh for the density of states, spin-polarised): 43 s on 16 vCPUs (AMD EPYC)."]}}